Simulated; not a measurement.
{"formula": "HfO2", "space_group": "Pca2_1", "property": "point defect", "of": {"defect": "Gd on Hf's site"}, "method": {"name": "r²SCAN supercell at one k-point, searched from several starting structures in PBEsol, relaxed in VASP, given its energies by single points in our DFT code, corrected for its size, and set against HSE06's band edges, with VASP's changes of energy in a larger supercell of 192 atoms, with the 4f electrons of Gd held in the core, as many as Gd³⁺ has, but only in VASP", "program": "VASP 6.6.1 for the supercells' structures, with our DFT code for their energies, our DFT code for the band edges and the permittivity, and pydefect 0.10.1 for the correction", "known_error": "This sort of defect wasn't checked systematically, but donors' levels deeper than 0.1 eV were 0.4 eV from measured ones on average, and anion vacancies' 0.6 eV; any level at which the 4f shell of Gd gains or loses an electron is missing, and so is any charge that needs one, and localised holes were up to 0.8 eV too deep; formation energies were 0.5 eV off for Schottky and Frenkel pairs, nearly all in halides, and a like calculation of neutral oxygen vacancies was 0.8 eV off; those tests had no larger supercell. All those tests but the oxygen vacancies' had VASP's energies for the supercells, and not our DFT code's. The cells weren't relaxed again in our DFT code, which would usually change the energies only slightly. A capture's relaxation and emission peak are more sensitive to that."}, "notes": ["Charges from +1 to −1 were calculated, in a supercell of 96 atoms whose images lie 10.5 Å apart. There, at one mean-value k-point, away from Γ, VASP relaxed 25 defect structures with PBEsol, and then, with r²SCAN, the best at each charge that the defect held. A relaxation stops, often at its first step in the second functional, once it is predicted to gain under 4 meV more in the first or 8 meV in the second, and that gain is counted. One that runs out of steps may have up to 50 meV left. The size correction (after Kumagai and Oba) uses a static permittivity of 19 to 24 by axis.", "The remaining notes are on the crystal's structure and ground state.", "The gap in r²SCAN is typically 20 to 30% too narrow, by our tests."], "caution": "Some of these results are doubtful; see the notes after them.", "structure": {"cell": {"a": 5.247, "b": 5.031, "c": 5.06}, "sites": [["Hf", "4a", 0.0325, 0.233, 0], ["O", "4a", 0.133, 0.43, 0.3602], ["O", "4a", 0.2321, 0.9611, 0.7499]], "relaxed_in": "r²SCAN", "starting_structure": "a calculated one from the Materials Project"}, "values": {"host_band_gap_eV": 6.08, "stable_charges": [1, 0, -1], "transition_levels": [{"charges": "+1/0", "above_valence_band_eV": null, "below_conduction_band_eV": null}, {"charges": "0/-1", "above_valence_band_eV": 0.85, "below_conduction_band_eV": 5.23, "kind": "hole localised at the defect"}], "formation_energy_with_fermi_level_at_valence_band_top_eV": {"+1": 1.71, "0": 1.97, "-1": 2.82}, "formation_energy_with_fermi_level_in_mid_gap_eV": -0.22, "growth_for_these_energies": {"favours_the_defect": "most", "chemical_potentials_from_elements_at_0_K_eV": {"Gd": -7.9, "Hf": -9.14}, "in_equilibrium_with": ["O₂ gas at 1000 K and 1 bar", "solid Gd₂Hf₂O₇ from the Materials Project"]}, "unpaired_electrons_outside_4f_shells": {"+1": 0, "0": 1, "-1": 0}}, "ground_state": {"method": "r²SCAN", "program": "our DFT code", "energy_above_hull_meV_per_atom": 20, "magnetic_order": "none"}, "notes_on_the_results": {"notes": ["Aligned by the mean electrostatic potential, HSE06's valence-band top lies 0.71 eV below r²SCAN's, and its conduction-band bottom 0.47 eV above r²SCAN's, whose gap is 4.90 eV with the supercell's settings. These values leave out spin–orbit coupling, which narrows the ground state's gap by 0.05 eV. Unless it is said below, a deep level stays put while those edges move, so its depth changes by that edge's shift.", "The formation energies and levels are from single points in our DFT code with r²SCAN, at the same k-point, on the structures that VASP relaxed: the perfect cell's and the defect's at charges of +1 and −1. The elements' energies are our DFT code's too, as the chemical potentials are. The structures, the spins, the orbitals that decide which states count, the trapped hole's binding, the changes in the larger supercell and the relaxation that follows a capture are VASP's. So are r²SCAN's own gap and band edges above, and the energy by which the perfect crystal traps a carrier, which therefore compares only roughly with the energies here. In our DFT code, Gd's seven 4f electrons are in the valence, with their spins parallel to any others.", "With r²SCAN, VASP also relaxed the states that are stable or nearly so in a larger supercell, of 192 atoms whose images lie 14.3 Å apart, and corrected them likewise. That changed their energies by 0.00 eV at +1, 0.00 eV at 0 with the hole trapped, −0.06 eV at 0 with the hole trapped in another way and −0.02 eV at −1. The results include those changes, while the structures, the relaxation that follows a capture and any other state's energy are the first cell's. Counting from the valence-band top, the first cell alone gave (+1/0) unsettled at 0.30 eV; (0/−1) at 0.82 eV.", "The level (+1/0) isn't settled, since if the localised hole comes out too deep, it comes out too near the valence band. The crossing (+1/−1) doesn't depend on that, and lies 0.55 eV above the valence-band top. At the level (0/−1) the hole is localised on a single O (one with 1 Gd and 2 Hf neighbours). Its energy is taken from the orbital that it empties, in the distorted cell with that orbital filled, since r²SCAN would spread it out, and moves with the valence-band top from r²SCAN to HSE06.", "At a charge of −1, it has 7 O at 2.17 to 2.37 Å, where Hf had 7 O at 2.03 to 2.24 Å. At a charge of +1, it has 7 O at 2.13 to 2.39 Å, where Hf had 7 O at 2.03 to 2.24 Å, and lies 0.3 Å off the site, and one O atom has moved 0.9 Å off its site. At a charge of 0 the defect has the localised hole. 58% of its orbital is on one O, with 19% on another O nearby. The first O's 2 bonds to Hf, of 1.98 to 2.08 Å, lengthen by 0.09 Å, and its bond to Gd, of 2.29 Å, lengthens by 0.13 Å.", "No figures are given for its capture of an electron at a charge of 0, since the larger supercell changed the energies of the two charges, but the atoms' relaxation between them was calculated only in the smaller one.", "In VASP the 4f electrons of Gd are held in the core, so any band edge, level or trapping that they would bring is left out.", "By this method a hole also traps itself in the perfect crystal, by 0.56 eV, so no more than the rest of its depth binds it to the defect.", "These numbers aren't settled, and are only for information. Counted from the valence-band top, the runs put the level (+1/0) at 0.25 eV.", "O₂ is taken as no richer than at 1000 K and 1 bar, and all else is at 0 K. With the Fermi level less than 3.26 eV below the conduction-band bottom its energy is below zero, so it would form until it had pushed the Fermi level back.", "The charge 0 is stable by only 0.30 eV, which is within this method's error, so it may not be stable at all. This Gd has no valence electron left to give once the defect's charge is −1, so at +1 the further holes are on the host's atoms, some of which may have formed a new bond. Only the nearest neighbours are listed, so longer bonds may be left out. HSE06 often makes so wide a gap too narrow, by a few tenths of an eV or, in the widest, by over 2 eV, so levels may lie further from one edge or both than is given, and one just inside the true gap may be missed. The edges' error also passes into the formation energies of charged states, and of those with a shallow or localised carrier.", "The remaining notes are on the crystal's structure and ground state.", "The crystal lies 20 meV per atom above another structure of this formula, a measured one (COD 1528988) in space group P2_1/c."]}, "run_times": {"this_property": ["Our DFT code, r²SCAN single point, 4 runs: from 13 s (12 atoms, 96 k-points) to 2.3 min (96 atoms, 1 k-point, spin-polarised, charged cell) on 4 vCPUs, summing to 6.1 min.", "Our DFT code, HSE06 single point with band energies (12 atoms, 36 k-points, bands at 10 k-points): 60 s on 16 vCPUs (AMD EPYC).", "Our DFT code, r²SCAN single point with band energies (12 atoms, 128 k-points, bands at 4 k-points): 17 s on 4 vCPUs (AMD EPYC).", "Our DFT code, r²SCAN DFPT Γ-point phonons, permittivity and Born charges with their ground state (12 atoms, 96 k-points, further k-points of its own for the field's response): 32 s on 16 vCPUs (AMD EPYC).", "pydefect, finite-size charge corrections, 37 runs: 2 to 5 s each on 4 vCPUs, summing to 2.0 min.", "Its runs, timed or not, include those on the perfect crystal, and any on an element, but not those behind its hull of competing phases."]}}